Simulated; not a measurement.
{"step": "HCl* → Cl* + H*", "covered_by": "N*, 9 in the cell, or 8.0 a nm²", "face": "Mo(110)", "about": "Part of a network of reactions for the thermal atomic layer deposition of Mo on itself. The slab was cut from the crystal at rev-vdW-DF2's lattice (a = 3.149 Å), and is 6.7 Å thick, with its lowest 50% of atoms held. In rev-vdW-DF2's tests of this slab with Cl, CO and an adatom, a finer k-mesh than the energies' moved an energy of adsorption by up to 0.03 eV (1.5%), a wider cell (where the site was the same) by 0.02 eV (0.8%), and more held layers by 0.02 eV (0.9%), where the percentages are of those energies' mean size. ", "method": "Plane-wave PAW DFT in our DFT code. rev-vdW-DF2 made the structures and vibrations, from starts that learned potentials proposed, and r²SCAN+rVV10, optB88-vdW and RPBE are single points on those structures. optB88-vdW is close kin to rev-vdW-DF2, so their agreement shows little. RPBE has no dispersion, so it binds large fragments too weakly, to the slab and to each other. A star marks what is adsorbed. Energies are electronic, with no zero-point energy unless they say so. PET-MAD ran with D3 dispersion. The slab is Mo64, with its lowest 32 atoms held, in a cell of 1.12 nm² by 22.5 Å, with a dipole correction. Its k-mesh is 2×2 shifted for structures and 3×3 for energies, which are extrapolated from a Gaussian smearing of 0.2 eV. Each energy had a search for lower electronic states. rev-vdW-DF2's also tested for a magnet, and the other methods have spin only where it found one. In a bond or a structure the slab's atoms are marked (s) and the layer's (l), and z is from the slab's highest atom under the layer alone. Atoms count as bonded within 1.22 times the sum of their covalent radii plus 0.1 Å, and hollows of different stacking aren't told apart. Wavenumbers are with the slab held still, so by the reduced mass the stretch of a bond to one of its atoms is too low, by up to about half where that atom is much the lighter. The layer is held still too, so the stretch of a heavy atom's bond to one of its light atoms can be several times too low. The layer's copies are spectators, and whatever the equation names is added to them. Every structure has that same count, which stay whole on the slab but are arranged anew, and its energy is taken against the layer alone, as its own search arranged it, which needn't be the lowest way. What is added can squeeze the spectators into the rest of a small cell, which can cost more than on a wide face at this coverage. Only a metal atom that is added, bare or in a complex, may bond to spectators, and not if one of its ligands is their like. Any other bond to one counts as another species, and so as another step. Whether such a layer would form, or last at a process's temperature, isn't tested here. Each reactant and product is at its lowest found, in a cell of its own with the whole layer.", "the_layer_alone_in_rev-vdW-DF2": {"copies_by_their_bonds": {"N to 3 Mo": 6, "N to 4 Mo": 3}}, "search": "The learned potential PET-MAD began 18 scans and 40 guesses with the bonds half made, tried tops in 64 further arrangements of the spectators, and refined the lowest. DFT tried 2 of its lowest paths, and a lower one may exist. Moves between sites, of the spectators too, are taken to be faster than the step.", "known_errors": ["Against 15 barriers of small molecules on Ru, Rh, Ir and NiAl, derived from measurements (three are those of functionals that match molecular beams, one of them RPBE), the mean absolute error was 0.41 eV (46% of the mean size) in rev-vdW-DF2, 0.50 (55%) in r²SCAN+rVV10, 0.35 (39%) in optB88-vdW and 0.16 (18%) in RPBE. On average rev-vdW-DF2 put the 7 from the gas 0.56 eV (77%) too low, the 5 splittings on the surface 0.29 eV (31%) too low and the 3 recombinations 0.28 eV (22%) too high. In rev-vdW-DF2, 29 differences between them of over 0.2 eV (0.87 on average) were 58% off, and 86% had the right sign. So rev-vdW-DF2 missed our pass mark (0.2 eV and 25%, with differences under 50% off and 85% right in sign). RPBE met it. Trends between faces are barely tested. No measured case had a halogen, a precursor or a large ligand, or was on Mo or a silicide.", "That check is of clean faces. Among spectators only two values were checked, water's binding among O on Ru and CO's barrier to burning among O on Rh (with 0.44 of a layer, against the measured 0.5), and the mean absolute error was 0.18 eV (20% of the mean size) in rev-vdW-DF2, 0.33 (37%) in r²SCAN+rVV10, 0.18 (21%) in optB88-vdW and 0.27 (30%) in RPBE. These are too few for a pass.", "A lower arrangement may exist. A fragment that is no step's reactant has seldom had such a start.", "Of 161 random states and tops on covered faces, a search twice as long from another seed found one lower by over 0.1 eV for 29 (18%), by 1.12 eV at most, and only a higher one for 25. It found one for 1 of the 2 that had none.", "In 14 random cases with no spin in the narrower cells, VASP's r²SCAN+rVV10 gave the saddles' heights over their two ends within 0.008 eV of this program's on average (1.0% of their mean size), and 0.04 eV at worst."], "outcome": "The top is a saddle that was converged on DFT's forces, with a negative curvature along its mode. DFT relaxations from its two sides gave the structures before and after it. Those could stop at 0.05 eV/Å, so either may be a shelf and no true minimum.", "top_above_the_reactants_eV": {"covered": {"rev-vdW-DF2": 0.57, "r²SCAN+rVV10": 0.54, "optB88-vdW": 0.66, "RPBE": 0.84, "range": "0.30 eV, 46% of their mean size (0.12 eV without RPBE)"}}, "top_above_the_free_molecule_eV": {"covered": {"rev-vdW-DF2": 0.26, "r²SCAN+rVV10": 0.17, "optB88-vdW": 0.31, "RPBE": 0.91, "range": "0.74 eV, 179% of their mean size (0.14 eV without RPBE)", "signs": "agree"}}, "top_above_the_products_eV": {"covered": {"rev-vdW-DF2": 1.71, "r²SCAN+rVV10": 1.84, "optB88-vdW": 1.66, "RPBE": 1.47, "range": "0.37 eV, 22% of their mean size (0.18 eV without RPBE)"}}, "reaction_energy_eV": {"covered": {"rev-vdW-DF2": -1.14, "r²SCAN+rVV10": -1.29, "optB88-vdW": -1.0, "RPBE": -0.63, "range": "0.66 eV, 65% of their mean size (0.29 eV without RPBE)", "signs": "agree"}, "clean": {"rev-vdW-DF2": -2.49, "r²SCAN+rVV10": -2.68, "optB88-vdW": -2.47, "RPBE": -2.27}}, "rates": {"about": "By transition-state theory, at kT/h over the highest in free energy of the top and the two sides, with no tunnelling, diffusion or count of equivalent paths. Where two fragments meet, a constant is per site, and is to be multiplied by both coverages. The adsorbate's atoms vibrate harmonically on a rigid slab, with imaginary modes and those under 50 cm⁻¹ raised to that, which understates the entropy of what is loosely bound. They leave out the layer's own vibrations and the entropy of its arrangements.", "°C": [200, 300, 400], "forward": {"rev-vdW-DF2_zero_point_change_to_the_top_eV": -0.08, "rev-vdW-DF2_prefactor_over_the_top_at_300_°C_per_s": "8.8e+11", "log10_rate_constant_per_s": {"rev-vdW-DF2": [6.7, 7.7, 8.3], "r²SCAN+rVV10": [7.0, 7.9, 8.5], "optB88-vdW": [5.8, 6.9, 7.7], "RPBE": [3.8, 5.2, 6.3], "range": [3.2, 2.7, 2.2], "range_without_RPBE": [1.2, 1.0, 0.8]}}, "backward": {"rev-vdW-DF2_zero_point_change_to_the_top_eV": -0.09, "rev-vdW-DF2_prefactor_over_the_top_at_300_°C_per_s": "2.5e+13", "log10_rate_constant_per_s": {"rev-vdW-DF2": [-4.0, -0.9, 1.3], "r²SCAN+rVV10": [-5.3, -2.0, 0.4], "optB88-vdW": [-3.4, -0.4, 1.7], "RPBE": [-1.5, 1.2, 3.1], "range": [3.8, 3.2, 2.7], "range_without_RPBE": [1.9, 1.6, 1.3]}}, "from_the_gas": {"about": "Of an ideal gas that is trapped at every collision, and then either leaves or takes this step, on 15 sites a nm². It assumes a free way to where the path begins, which may be a ready hole in the layer, so the real chance may be orders of magnitude lower.", "collisions_per_site_and_s_at_10_Pa": [13000.0, 12000.0, 11000.0], "log10_chance_per_collision_if_the_way_in_is_free": {"rev-vdW-DF2": [-4.8, -4.3, -4.0], "r²SCAN+rVV10": [-3.8, -3.5, -3.3], "optB88-vdW": [-5.3, -4.8, -4.3], "RPBE": [-11.8, -10.1, -8.9], "range": [8.0, 6.6, 5.6], "range_without_RPBE": [1.5, 1.3, 1.0]}}}, "in_rev-vdW-DF2": {"apart": {"HCl*": "no bond to the slab", "Cl*": "Cl to 3 Mo", "H*": "H to 3 Mo"}, "along_the_path": {"before": {"eV_against_the_top_on_the_structures_mesh": -0.37, "parting_Cl1–H2_Å": 1.31, "bonded": "no bond to the slab"}, "top": {"eV_against_the_top_on_the_structures_mesh": 0.0, "parting_Cl1–H2_Å": 1.49, "bonded": "Cl to 2 Mo; H to 1 Mo"}, "after": {"eV_against_the_top_on_the_structures_mesh": -1.49, "parting_Cl1–H2_Å": 3.94, "bonded": "Cl to 3 Mo; H to 3 Mo"}}, "at_the_top": {"bonds_to_the_slab_Å": {"Cl1–Mo(s)": [2.71, 2.98], "H2–Mo(s)": [2.06]}, "own_bonds_Å": {"Cl1–H2": 1.49}, "bader_charge_e": -0.19, "bader_charges_e": {"Cl1": -0.34, "H2": 0.15}, "work_function_eV": {"the_layer_alone": 5.47, "with_it": 5.43}, "wavenumbers_cm-1": "635i 94 111 251 513 1175", "to_the_nearest_spectators_Å": ["H2–N(l) 2.26", "Cl1–N(l) 3.07", "Cl1–N(l) 3.09"], "structure_Å": "Cl1 0.00 0.00 2.37; H2 0.92 -0.87 1.58; Mo(s) -1.61 0.62 -0.06; Mo(s) 1.06 0.31 -0.11; N(l) 0.37 -2.95 0.92; N(l) -1.51 2.28 0.97; N(l) 2.47 1.18 0.94"}}, "notes": ["On the clean face's lowest proposed path DFT found no saddle, as it only falls towards the products, so there is no top to compare.", "HCl* is bound differently on the clean face (Cl to 1 Mo), so the two faces' values are of unlike states."], "doubts": ["The barrier to getting through the layer from the gas has no estimate here, and may be what limits this step.", "Some of these results are doubtful; see the notes after them."], "notes_on_the_results": {"doubts": ["In rev-vdW-DF2 2 of 6 starts of HCl* didn't stay as they were. The lowest of those became Cl* + H*, 1.63 eV below the given state, which may be short-lived.", "In rev-vdW-DF2 4 of 5 starts of HCl* on the clean face didn't stay as they were. The lowest of those became Cl* + H*, 2.54 eV below the given state, which may be short-lived."]}, "run_times": ["a search for a fragment's layers with the learned potential PET-MAD (86 atoms): 2,232 s on 16 vCPUs (AMD EPYC).", "anneals by molecular dynamics, and relaxations with a learned potential, and not DFT (73 atoms): 90 s on one shared H100.", "relaxations with a learned potential, and not DFT (73 atoms): 1 s on one shared H100.", "rev-vdW-DF2 relaxation of a slab in our DFT code, 5 runs (73 atoms): 52 to 125 s each on 16 vCPUs (AMD EPYC, Intel Xeon).", "rev-vdW-DF2 single point on a slab in our DFT code, with a search for lower electronic states, 3 runs (73 to 75 atoms): 69 to 303 s each on 16 vCPUs (AMD EPYC, Intel Xeon).", "a search for a fragment's poses with the learned potential PET-MAD (66 atoms): 84 s on 16 vCPUs (AMD EPYC).", "a search for a step's saddles with the learned potential PET-MAD, 2 runs (66 to 75 atoms): 232 to 1,602 s each on 16 vCPUs (AMD EPYC).", "a search for a fragment's poses among spectators with the learned potential PET-MAD (75 atoms): 227 s on 16 vCPUs (AMD EPYC).", "rev-vdW-DF2 search for a saddle and its ends in our DFT code, with the learned potential PET-MAD choosing the steps (75 atoms): 1,281 s on 16 vCPUs (Intel Xeon).", "r²SCAN+rVV10 single point on a slab in our DFT code, with a search for lower electronic states, 2 runs (73 to 75 atoms): 105 to 113 s each on 16 vCPUs (AMD EPYC, Intel Xeon).", "optB88-vdW single point on a slab in our DFT code, with a search for lower electronic states, 2 runs (73 to 75 atoms): 43 to 105 s each on 16 vCPUs (AMD EPYC, Intel Xeon).", "RPBE single point on a slab in our DFT code, with a search for lower electronic states, 2 runs (73 to 75 atoms): 35 to 69 s each on 16 vCPUs (AMD EPYC, Intel Xeon).", "rev-vdW-DF2 force constants of an adsorbate by finite differences in our DFT code (75 atoms): 786 s on 16 vCPUs (Intel Xeon)."]}